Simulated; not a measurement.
{"property": "migration barrier of a dopant or an impurity", "host": "TiN", "host_structure": "rock-salt", "guest": "Mo", "defect": "Mo on a site of Ti, paired with a vacancy of Ti", "definition": "The highest point of the lowest path that was found on which the guest can travel without end in at least one direction, counted from the defect's lowest form (a form is a relaxed local minimum). As for diffusion in equilibrium, the path needn't pass through that form, though a guest that starts there has to get out of it first. Only paths on which the vacancy stays within 4.3 Å of the guest's site count, so the path has any way that the vacancy needs round the guest as well as their exchange. At most one host atom may be on a site of another element, and it has to stay near the guest. It leaves out the energy to form the vacancy.", "method": "Plane-wave PAW DFT in our DFT code, on the host's r²SCAN lattice, with the supercell fixed and all atoms free. Forms were relaxed from many starts and joined by climbing-image elastic bands, in r²SCAN at 420 eV, in 128 sites with 2×2×2 k-points. In all it took 9 relaxations and 7 bands in r²SCAN. r²SCAN's barrier is from single points on the deciding structures, at 520 eV with 4×4×4 k-points. It has no spin polarisation. There is no zero-point, thermal, spin–orbit or added dispersion term.", "known_errors": "r²SCAN missed 10 measured activation energies of solutes in Cu and Al by 0.23 eV on average (at worst 0.56 too low). No other host was checked. The search can miss a lower form or path. A second one, with other random starts and twice the effort, moved 3 of 97 barriers by over 0.1 eV. VASP, on the same structures, came within 0.02 eV of 18 r²SCAN barriers of closed-shell defects in hosts with a gap, on average, and 0.11 at worst.", "doubts": ["Some of these results are doubtful; see the notes after them."], "migration_barrier_eV": {"r2SCAN": 4.23}, "r2SCAN_barrier_is_for_travel": "in all three dimensions", "highest_hop_in_which_the_guest_moves": {"top_over_the_lowest_form_eV": {"r2SCAN": 4.23}, "top_over_its_own_lower_end_in_r2SCAN_as_relaxed_eV": 4.26}, "directions": {"about": "These are r²SCAN's as relaxed, and those by extent count from form A. Directions and planes are in the conventional cell, and stand for their equivalents, which together may span more dimensions than one path does. All but the lowest had a lighter search, and so are upper bounds.", "r2SCAN_barriers_by_extent_of_travel_eV": {"in all three dimensions": 4.28}}, "path": {"about": "Structures and energies here are r²SCAN's as relaxed, before the final single points, and energies count from form A. A letter stands for all of a form's copies by symmetry, and a hop may be taken either way. Up to five of the lowest forms are listed, with those on the path. Other atoms than those named may lie well off their sites.", "forms": {"A": {"r2SCAN_energy_eV": 0.0, "is": "Mo on a site of Ti, with a site of Ti empty 4.2 Å from its own. Nearest to the guest are 6 N at 2.15 to 2.17 Å."}, "B": {"r2SCAN_energy_eV": 0.02, "is": "Mo on a site of Ti, with a site of Ti empty 3.0 Å from its own. Nearest to the guest are 6 N at 2.12 to 2.20 Å."}}, "hops": [{"hop": 1, "between": ["B", "A"], "largest_moves": "Ti by 2.8 Å", "r2SCAN_energies_along_it_eV": [0.02, 1.04, 3.04, 3.9, 3.35, 1.79, 0.45, 0.01]}, {"hop": 2, "between": ["B", "B"], "largest_moves": "Mo by 2.9 Å", "r2SCAN_energies_along_it_eV": [0.02, 0.6, 2.27, 3.69, 4.28, 3.7, 2.25, 0.58, 0.03], "is_the_highest": true}], "a_sequence_of_hops_that_repeats": [1, 2, 1], "at_the_highest_saddle": "Nearest to the guest are 2 N at 1.89 Å and 2 N at 2.16 to 2.17 Å."}, "r2SCAN_as_relaxed_by_sites_in_the_supercell_eV": {"128": 4.28}, "structures": {"about": "The cells are the host's r²SCAN ones. The atoms are those within 4.5 Å of the guest, in Å from it, as r²SCAN relaxed them. The saddle needn't lie beside the lowest form.", "space_group": "Fm-3m (225)", "conventional_cell_ang": [[4.233, 0.0, 0.0], [0.0, 4.233, 0.0], [0.0, 0.0, 4.233]], "supercell_ang": [[0.0, 8.465, 8.465], [8.465, 0.0, 8.465], [8.465, 8.465, 0.0]], "lowest_form": ["Mo 0.00 0.00 0.00", "N 0.01 0.00 -2.15", "N -2.16 0.00 0.09", "N 0.01 -2.16 0.10", "N 0.01 2.16 0.09", "N 2.17 0.00 0.09", "N 0.00 0.00 2.17", "Ti -2.08 0.00 -2.01", "Ti 0.01 -2.08 -2.01", "Ti 0.01 2.09 -2.01", "Ti 2.09 0.00 -2.02", "Ti -2.10 -2.10 0.08", "Ti -2.10 2.11 0.08", "Ti 2.12 -2.11 0.08", "Ti 2.11 2.11 0.08", "Ti 0.01 -2.05 2.25", "Ti -2.05 0.00 2.25", "Ti 0.00 2.06 2.25", "Ti 2.06 0.00 2.25", "N -2.11 -2.11 -2.03", "N -2.11 2.12 -2.03", "N 2.12 -2.11 -2.03", "N 2.12 2.12 -2.03", "N -2.11 -2.11 2.20", "N -2.11 2.11 2.20", "N 2.12 -2.11 2.20", "N 2.12 2.12 2.20", "Ti 0.01 0.01 -4.21", "Ti -4.25 0.00 0.09", "Ti 0.01 -4.25 0.09", "Ti 0.01 4.26 0.09", "Ti 4.26 0.00 0.09"], "highest_saddle": ["Mo 0.00 0.00 0.00", "N 1.30 -1.31 -0.40", "N -1.31 1.30 -0.40", "N 1.00 1.00 1.64", "N -1.01 -1.01 1.64", "Ti -1.16 1.16 1.85", "Ti 1.16 -1.17 1.85", "N 1.04 1.04 -2.45", "N -1.05 -1.05 -2.45", "Ti 1.05 -1.05 -2.49", "Ti -1.05 1.05 -2.49", "N 1.04 3.25 -0.36", "N 3.25 1.04 -0.36", "N -1.05 -3.25 -0.37", "N -3.25 -1.05 -0.37", "Ti -3.26 1.03 -0.37", "Ti 3.26 -1.04 -0.38", "Ti -1.04 3.26 -0.38", "Ti 1.03 -3.26 -0.38", "Ti 1.06 3.16 1.69", "Ti 3.16 1.05 1.69", "Ti -3.16 -1.06 1.70", "Ti -1.06 -3.17 1.70", "N -1.08 3.21 1.76", "N -3.21 1.07 1.76", "N 3.21 -1.08 1.77", "N 1.07 -3.22 1.76", "Ti 1.05 3.12 -2.42", "Ti 3.13 1.04 -2.42", "Ti -3.12 -1.05 -2.42", "Ti -1.05 -3.13 -2.42", "Ti -1.05 -1.05 3.84", "Ti 1.05 1.05 3.84", "N -1.07 1.07 3.89", "N 1.07 -1.07 3.89", "N -1.07 3.19 -2.49", "N 3.19 -1.07 -2.49", "N -3.19 1.06 -2.49", "N 1.06 -3.19 -2.49", "Ti 3.12 3.12 -0.36", "Ti -3.13 -3.13 -0.37"]}, "notes_on_the_results": {"doubts": ["The test that the top is a first-order saddle didn't settle."]}, "warnings_in_any_run_including_those_set_aside": {"cutoff_below_recommended": "The cutoff of 420 eV is below the recommended 500 eV.", "neb_electronic_states": "The barrier may be based on energies from two different electronic states.", "neb_end_point": "The last end point has a residual force of 0.0872 eV/Å, so the barrier from this end point is underestimated."}, "run_times": ["a stretch of the search, which is many r²SCAN relaxations and elastic bands, in our DFT code, 2 runs (127 atoms): 1,324 to 5,047 s each on 16 vCPUs (AMD EPYC).", "r²SCAN single point, at the higher cutoff and on the finer mesh, in our DFT code, 3 runs (127 atoms): 403 to 463 s each on 16 vCPUs (AMD EPYC)."]}